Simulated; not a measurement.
{"formula": "NbS3", "space_group": "P-1", "property": "self-trapping of a carrier as a small polaron", "of": {"carrier": "electron"}, "method": {"name": "r²SCAN+rVV10 supercell at one k-point, searched from several distortions in PBEsol, with the carrier's self-interaction avoided by taking its energy from an orbital of the distorted, neutral cell and its forces from a run with a twentieth of it, and corrected for the cell's size", "program": "VASP 6.6.1, with our DFT code for the permittivities, and pydefect 0.10.1 for the correction", "known_error": "In 34 cases in oxides and halides, of which only three were free holes, it agreed with measurement on whether a carrier traps itself."}, "caution": "Some of these results are doubtful; see the notes after them.", "values": {"trapping_energy_eV": null}, "structure": {"cell": {"a": 4.995, "b": 6.755, "c": 9.184, "alpha": 90.07, "beta": 97.19, "gamma": 90.02}, "sites": [["Nb", "2i", 0.2137, 0.0973, 0.3447], ["Nb", "2i", 0.2166, 0.6492, 0.3537], ["S", "2i", 0.0244, 0.6229, 0.8127], ["S", "2i", 0.0352, 0.133, 0.837], ["S", "2i", 0.26, 0.3661, 0.544], ["S", "2i", 0.2651, 0.8856, 0.5633], ["S", "2i", 0.3661, 0.8678, 0.1564], ["S", "2i", 0.3779, 0.3764, 0.1857]], "relaxed_in": "r²SCAN+rVV10", "starting_structure": "a calculated one from the Materials Project"}, "ground_state": {"method": "r²SCAN+rVV10", "program": "our DFT code", "energy_above_hull_meV_per_atom": 21, "magnetic_order": "none"}, "notes_on_the_results": {"notes": ["The supercell has 64 atoms, and its images lie 11.4 Å apart. In that cell, at one mean-value k-point, away from Γ, VASP relaxed four starting distortions with PBEsol. In r²SCAN+rVV10, at that k-point, the undistorted cell's lowest empty orbital is 73% on Nb and 27% on S, counting only what lies within spheres about the atoms, which would miss much of it if it is s-like. The electron's level is the energy of the lowest empty orbital of the distorted, neutral cell.", "Self-trapping energy: not settled, since from one starting structure its level reached the other band edge, which a semilocal gap puts too near, and the method can't follow it there.", "No starting structure that finished left the electron localised.", "The remaining notes are on the crystal's structure and ground state.", "The crystal lies 21 meV per atom above another structure of this formula, one from the Materials Project in space group P2_1/m.", "In r²SCAN+rVV10, a gap as narrow as this crystal's is often half the real one, or less."]}, "run_times": {"this_property": ["Our DFT code, r²SCAN single point, 2 runs (16 atoms): 10 s (36 k-points) and 17 s (128 k-points) on 4 vCPUs.", "Our DFT code, r²SCAN single point with band energies, 2 runs (16 atoms, 84 k-points): 8 s (bands at 76 k-points) and 23 s (bands at 230 k-points) on 16 vCPUs.", "Our DFT code, r²SCAN single point with band energies, 2 runs (16 atoms, 84 k-points): 12 s (bands at 30 k-points) and 19 s (bands at 15 k-points) on 4 vCPUs.", "Our DFT code, r²SCAN DFPT Γ-point phonons, permittivity and Born charges with their ground state (16 atoms, 128 k-points, further k-points of its own for the field's response): 3.3 min on 16 vCPUs (AMD EPYC)."]}}